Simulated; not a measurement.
{"formula": "Rb2SrCdP2", "space_group": "Pmc2_1", "property": "spin–orbit splittings at the band edges", "method": {"name": "r²SCAN with spin–orbit coupling", "program": "dft", "known_error": "In our tests on 11 semiconductors with no atom heavier than tellurium, r²SCAN's split-off energies were typically 5% under the measured ones (in Carrier and Wei, arXiv:cond-mat/0403409), while its gaps are usually too narrow, and its spin splittings have had only one test against measurement (Sakano et al., arXiv:1205.3005)."}, "notes": ["The bands, and so the gap, were made self-consistent with spin–orbit coupling, with no atom moved.", "Coordinates of k are in the reciprocal axes of the conventional cell."], "caution": "The crystal's structure or ground state is in some doubt; see the notes after the results.", "values": {"r²SCAN_gap_without_the_coupling_eV": 1.01, "r²SCAN_gap_with_the_coupling_eV": 0.99, "valence_top_at": "near k = (0.02, 0, 0)", "conduction_bottom_at": "Γ", "valence_spin_splitting_meV": 21, "valence_spin_splitting_coefficient_α_eV_Å": 0.5, "conduction_spin_splitting_meV": 0, "conduction_spin_splitting_coefficient_α_eV_Å": "under 0.05"}, "structure": {"cell": {"a": 4.611, "b": 9.531, "c": 7.694}, "sites": [["Rb", "2a", 0, 0.1643, 0], ["Rb", "2b", 0.5, 0.0785, 0.3162], ["Sr", "2a", 0, 0.4515, 0.3424], ["Cd", "2b", 0.5, 0.3286, 0.6783], ["P", "2a", 0, 0.1988, 0.5866], ["P", "2b", 0.5, 0.4017, 0.0477]], "relaxed_in": "r²SCAN+rVV10", "starting_structure": "a calculated one from the Alexandria database"}, "ground_state": {"method": "r²SCAN+rVV10", "program": "dft", "energy_above_hull_meV_per_atom": 12, "magnetic_order": "none"}, "notes_on_the_results": {"notes": ["Without the coupling, the valence edge at Γ has three levels within 246 meV. With it, the second pair of levels there lies 39 meV lower than the first, and the third 262 meV lower. The closest fit to one threefold level has a split-off energy of 51 meV. That doesn't count as a value, since unrelated levels can fit an energy so far under their spread by chance.", "Without the coupling, the conduction edge isn't a threefold level that lies clear of the other bands, so it gets no split-off energy.", "Spins at the valence edge: the band's two branches lie 21 meV apart. The edge lies 0.028 Å⁻¹ from Γ, where time reversal makes them meet, and 6.5 meV higher than the band there. Near Γ they part by 2αk, with a linear coefficient α of 0.50 eV Å along [1 0 0] and next to nothing across it. The spins keep mostly to one axis, along [0 1 0]. Their component along it makes up 100% of their squared length, with each direction of k weighted by its splitting squared. Rashba's pattern makes up 50% of the spins' squared length, with the same weights.", "Spins at the conduction edge: the band's two branches lie within 1 meV of each other. Near Γ they have no splitting that is linear in k, or one with a coefficient under 0.05 eV Å. The fit gives about 0.034, which is too small to be resolved here.", "The remaining notes are on the crystal's structure and ground state.", "At its size, the gap in r²SCAN+rVV10 is typically 20 to 40% too narrow, by our tests, and can be under half the real one."]}, "run_times": {"this_property": ["r²SCAN single point, 2 runs (12 atoms): 27 s (45 k-points) and 51 s (108 k-points) on 4 vCPUs (Intel Xeon).", "r²SCAN single point with band energies (12 atoms, 45 k-points, bands at 67 k-points): 16 s on 16 vCPUs (Intel Xeon).", "r²SCAN single point with band energies (12 atoms, 45 k-points, bands at 8 k-points): 30 s on 4 vCPUs (Intel Xeon).", "r²SCAN+SOC single point with band energies (12 atoms, 45 k-points, with a search for the band edges over many further k-points): 41 s on 16 vCPUs (AMD EPYC).", "Together these used 22 vCPU-minutes."]}}